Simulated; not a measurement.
{"formula": "K2AgU3Se8", "space_group": "Cm", "property": "Bader charges", "method": {"name": "r²SCAN+rVV10, with Bader's analysis of the density", "program": "our DFT code", "known_error": "In our tests on over 100 crystals, our DFT code's and VASP's mean charges of an element differed by 0.01 e in the median, and by about 0.3 e at most, in perchlorates, where our DFT code's match a calculation with all the electrons."}, "notes": ["Sites are numbered by element in the order of the structure's list, and are given only where an element's atoms differ by 0.05 e or more.", "A Bader charge is not an oxidation state: in a salt it's usually smaller, and in an alloy it also counts how the atoms share the space.", "Our own script averages the atoms' charges, and gives any maximum of the density on a bond between two like atoms of a non-metal or metalloid to those atoms.", "Electrons between the atoms, as in an electride, count as an atom's unless the density has a maximum there.", "The values leave out spin–orbit coupling.", "The remaining notes are on the crystal's structure and ground state.", "A partly filled 5f shell has several states in r²SCAN, and a calculation can end in one that is up to 0.1 eV per atom above the lowest, with another gap and another ranking of the magnetic orders. An order of the 5f electrons can distort a crystal far more here than it really does: in our tests it strained a cubic one by 3.5%.", "The ground state's moments on uranium are the spins alone, without the orbital moments that spin–orbit coupling brings. The real moments on uranium, and their order, may be quite different, or they may vanish.", "r²SCAN puts the filled 5f levels of uranium too high and the empty ones too low, which can close a gap, and then makes its magnetic order unreliable.", "r²SCAN+rVV10 can give a metal moments that are too large, or that the real one lacks, and can choose the wrong order."], "caution": "The crystal's structure or ground state is in some doubt; see the notes after the results.", "values": {"mean_charges_e": {"K": 0.83, "Ag": 0.39, "U": 1.99, "Se": -1.0}, "charges_of_unlike_sites_e": {"Se1": -1.09, "Se2": -1.01, "Se3": -0.86, "Se4": -1.0, "Se5": -1.01, "Se6": -1.02}, "mean_basin_volumes_Å3": {"K": 22.3, "Ag": 21.1, "U": 20.4, "Se": 37.4}}, "structure": {"cell": {"a": 14.436, "b": 8.121, "c": 8.049, "beta": 107.06}, "sites": [["K", "2a", 0, 0, 0], ["K", "2a", 0.3353, 0, 0.008], ["Ag", "2a", 0.4583, 0, 0.535], ["U", "2a", 0.9159, 0, 0.4867], ["U", "4b", 0.1691, 0.2531, 0.499], ["Se", "2a", 0.1182, 0, 0.7002], ["Se", "2a", 0.2089, 0, 0.2998], ["Se", "2a", 0.6445, 0, 0.7205], ["Se", "2a", 0.7146, 0, 0.2892], ["Se", "4b", 0.366, 0.2509, 0.6886], ["Se", "4b", 0.4746, 0.2507, 0.2979]], "relaxed_in": "r²SCAN+rVV10", "starting_structure": "a calculated one from the Alexandria database"}, "ground_state": {"method": "r²SCAN+rVV10", "program": "our DFT code", "energy_above_hull_meV_per_atom": 63, "magnetic_order": "ferromagnetic", "kind_of_order_is_decided_in_this_method": false}, "notes_on_the_results": {"notes": ["The basins leave out 6% of the cell, where the density is under 0.001 electrons per bohr³.", "The remaining notes are on the crystal's structure and ground state.", "The crystal's relaxation began in space group R3m with 14 atoms in the primitive cell, and didn't keep that symmetry.", "The magnetic order is undecided, since an order that lay near or below parallel spins in rougher runs has no final run on this structure.", "The ground state's bands, in r²SCAN+rVV10, touch or overlap only slightly, and that functional can close a real gap.", "Spin–orbit coupling takes the ground state's density of states at the Fermi level from 0.11 to 0.05 per eV per atom."]}, "run_times": {"this_property": ["Our DFT code, r²SCAN+rVV10 single point with Bader charges (28 atoms, 100 k-points, spin-polarised): 23 min on 32 vCPUs (Intel Xeon)."]}}